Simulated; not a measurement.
{"formula": "LaPd2ZnAl", "space_group": "P4/nmm", "property": "plasma frequency and Fermi velocity", "method": {"name": "r²SCAN", "program": "The DFT code and BoltzTraP2 26.3.1", "known_error": "In our tests on 28 metals, its plasma frequencies missed the measured ones by 13% in the median and were mostly too high, most of all in the magnets Fe and FeSn, at 1.7 and 2.6 times the measured."}, "notes": ["BoltzTraP2 interpolated the bands from 270 irreducible k-points. The sums over the Fermi surface are at 300 K, without spin–orbit coupling. The plasma frequency is Drude's, unscreened. All electrons are taken to have one mean free path λ, which isn't calculated. Correlations that make electrons heavier are left out."], "values": {"plasma_frequency_eV": 4.58, "rms_fermi_velocity_1e5_m_per_s": 5.28, "resistivity_times_mean_free_path_1e-16_ohm_m2": 13.1, "lowest_plasma_frequency_eV": 3.56, "highest_plasma_frequency_eV": 5.02, "resistivity_times_mean_free_path_along_best_axis_1e-16_ohm_m2": 10.7, "resistivity_times_mean_free_path_along_worst_axis_1e-16_ohm_m2": 24.0}, "structure": {"origin_choice": 2, "cell": {"a": 4.404, "c": 10.096}, "sites": [["La", "2c", 0.25, 0.25, 0.2515], ["Pd", "2a", 0.75, 0.25, 0], ["Pd", "2c", 0.25, 0.25, 0.6327], ["Zn", "2b", 0.75, 0.25, 0.5], ["Al", "2c", 0.25, 0.25, 0.8814]], "relaxed_in": "r²SCAN", "starting_structure": "a calculated one, made by putting other elements into a structure from the Materials Project or the Crystallography Open Database and relaxing it with the learned potential PET-OMat"}, "ground_state": {"method": "r²SCAN", "program": "dft", "energy_above_hull_meV_per_atom": 12, "magnetic_order": "none"}, "notes_on_the_results": {"notes": ["The plasma frequency is 5.02 eV in the ab plane and 3.56 along c, with a root mean square of 4.58. On their own k-mesh, these sums have 0.56 states per eV and atom at the Fermi level.", "The resistivity times λ is 10.7 × 10⁻¹⁶ Ω m² in the ab plane and 24.0 along c, with a harmonic mean of 13.1."]}, "run_times": {"this_property": ["r²SCAN single point with band energies (10 atoms, 256 k-points, bands at 50 k-points): 18 s on 4 vCPUs (AMD EPYC).", "r²SCAN single point with band energies, 4 runs (10 atoms, 256 k-points): from 9 s (bands at 115 k-points) to 18 s (bands at 320 k-points) on 16 vCPUs (AMD EPYC), summing to 53 s.", "BoltzTraP2, band interpolation and Boltzmann transport, 3 runs (10 atoms, 10 bands): from 5 s (50 irreducible k-points) to 7 s (115 irreducible k-points) on 4 vCPUs (AMD EPYC), summing to 18 s.", "Together these used 17 vCPU-minutes."]}}